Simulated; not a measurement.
{"formula": "Ca2Cu2Zn", "space_group": "C2/c", "property": "orbital make-up of the electronic states", "method": {"name": "r²SCAN, with Löwdin's projections of the states", "program": "our DFT code", "known_error": "In our tests on 61 crystals, our DFT code and VASP agreed within 0.05 eV on a centre and 1 point on a share nine times in ten, but another choice of orbitals often changes a share by 10 to 60% of itself, and typically moves a centre by 0.1 eV, or by 0.3 for an early metal's d and 0.7 for a metal's p."}, "notes": ["Our DFT code projects the states on free atoms' orbitals, made orthogonal by Löwdin's method, and our own script averages over energy, so counts and shares are approximate.", "A shell's centre is the mean energy of the middle 80% of its filled states, over all its element's atoms, and its marks are the means around their 10% and 90% points. Its count includes its share of the bonds, so a formally empty shell has one too.", "In our tests against measurement (in arXiv:1505.05245 and arXiv:2007.11150), r²SCAN put the d states of Zn and Cd 1.6 to 3.2 eV too high.", "Energies are from the Fermi level, and states are counted down to −12 eV, or −17 for Zn 3d. A shell may have gaps between its marks, so its centre is a mean and needn't be a level. Weight in a distant band can pull a mark far out, and the centre too.", "Densities of states are of both spins, and are converged to about 5%, except beside narrow peaks and in dips. Those at the Fermi level are averaged over about 0.1 eV, so beside a steep edge they take in its tail.", "The empty d shell of Ca is projected on for the shares, and not for the counts.", "The d shell of Ca is wide enough to take in part of the neighbours' states, so its weight at the Fermi level can be too high."], "caution": "Some of these results are doubtful; see the notes after them.", "structure": {"cell": {"a": 9.694, "b": 5.662, "c": 7.704, "beta": 102.84}, "sites": [["Ca", "8f", 0.1496, 0.1346, 0.1488], ["Cu", "8f", 0.1337, 0.3639, 0.502], ["Zn", "4e", 0, 0.6275, 0.25]], "relaxed_in": "r²SCAN", "starting_structure": "a calculated one from the Alexandria database"}, "values": {"filled_shells": {"Cu 3d": {"electrons_per_atom": 9.9, "centre_eV": -3.12, "lower_mark_eV": -3.6, "upper_mark_eV": -2.6}, "Zn 3d": {"electrons_per_atom": 10.0, "centre_eV": -7.25, "lower_mark_eV": -7.4, "upper_mark_eV": -7.2}}, "states_at_the_fermi_level_per_eV_per_atom": 0.46, "mean_states_per_eV_per_atom_in_ranges_from_the_fermi_level": {"−1.5 to 0 eV": 0.41, "−0.3 to 0 eV": 0.45, "0 to 0.3 eV": 0.58, "0 to 1.5 eV": 0.63}, "shares_at_the_fermi_level_percent": {"Ca 3d": 41, "Cu 3d": 6, "the rest": 52}, "states_at_the_fermi_level_per_eV_per_atom_of_its_element": {"Ca 3d": 0.48, "Cu 3d": 0.068, "Zn 3d": 0.006}}, "ground_state": {"method": "r²SCAN", "program": "our DFT code", "energy_above_hull_meV_per_atom": 8, "magnetic_order": "none"}, "notes_on_the_results": {"notes": ["Within 1.5 eV of the Fermi level the density of states, per eV and atom and averaged over about 0.1 eV, is highest (0.95) at +1.30 eV. Within 1.5 eV of the Fermi level it is lowest (0.29) at the lower end of that range.", "The rest of the states lies in shells that aren't named, such as most elements' outer s, or in no orbital, as between the atoms. At the Fermi level it is so large that the named shells are a poor description. Most metals' empty p shells aren't projected on, so their neighbours' counts and shares take in part of that weight."]}, "run_times": {"this_property": ["Our DFT code, r²SCAN single point with density of states, 2 runs (10 atoms, 245 k-points, 1,764-point k-mesh for the density of states): 43 to 44 s each on 16 vCPUs (AMD EPYC).", "Of these, the runs added for the analysis of the shells (methods run: r²SCAN) used 12 vCPU-minutes.", "Of these, the runs added for the analysis of the Fermi level (methods run: r²SCAN) used 11 vCPU-minutes.", "A calculation may also rest on runs that weren't added for it."]}}